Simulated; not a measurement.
{"formula": "BiIn3Te6", "space_group": "P2_1/m", "property": "orbital make-up of the electronic states", "method": {"name": "r²SCAN+rVV10, with Löwdin's projections of the states", "program": "our DFT code", "known_error": "In our tests on 61 crystals, our DFT code and VASP agreed within 0.05 eV on a centre and 1 point on a share nine times in ten, but another choice of orbitals often changes a share by 10 to 60% of itself, and typically moves a centre by 0.1 eV, or by 0.3 for an early metal's d and 0.7 for a metal's p."}, "notes": ["Our DFT code projects the states on free atoms' orbitals, made orthogonal by Löwdin's method, and our own script averages over energy, so counts and shares are approximate.", "A shell's centre is the mean energy of the middle 80% of its filled states, over all its element's atoms, and its marks are the means around their 10% and 90% points. Its count includes its share of the bonds, so a formally empty shell has one too.", "Energies are from the valence-band top, and states are counted down to −17 eV. A shell may have gaps between its marks, so its centre is a mean and needn't be a level. Weight in a distant band can pull a mark far out, and the centre too.", "The shares of the highest filled and the lowest empty state are means over any states that are degenerate with them. Those within 0.3 eV can differ, since a flatter band nearby can outweigh that state.", "The rest of the states lies in shells that aren't named, such as most elements' outer s, or in no orbital, as between the atoms.", "These states are calculated without spin–orbit coupling, which would split Bi 6p, In 5p and Te 5p, and could mix or swap the make-up of the band edges.", "The remaining notes are on the crystal's structure and ground state.", "Without spin–orbit coupling, the gap in r²SCAN+rVV10 of a compound of Pb, Bi or Po can be far wider than the real one, as it is in PbTe and Bi₂Te₃."], "structure": {"cell": {"a": 12.458, "b": 4.265, "c": 13.889, "beta": 116.92}, "sites": [["Bi", "2e", 0.2268, 0.25, 0.2398], ["In", "2e", 0.2086, 0.25, 0.9373], ["In", "2e", 0.4576, 0.25, 0.6641], ["In", "2e", 0.8454, 0.25, 0.3108], ["Te", "2e", 0.0066, 0.25, 0.7225], ["Te", "2e", 0.2067, 0.25, 0.5665], ["Te", "2e", 0.4352, 0.25, 0.1875], ["Te", "2e", 0.6366, 0.25, 0.5903], ["Te", "2e", 0.6503, 0.25, 0.1016], ["Te", "2e", 0.8723, 0.25, 0.961]], "relaxed_in": "r²SCAN+rVV10", "starting_structure": "a calculated one from the Alexandria database"}, "values": {"filled_shells": {"Bi 6s": {"electrons_per_atom": 1.9, "centre_eV": -11.24, "lower_mark_eV": -13.3, "upper_mark_eV": -6.2}, "Bi 6p": {"electrons_per_atom": 2.6, "centre_eV": null, "lower_mark_eV": null, "upper_mark_eV": -1.3}, "In 5s": {"electrons_per_atom": 1.2, "centre_eV": -6.16, "lower_mark_eV": -11.0, "upper_mark_eV": -3.5}, "In 5p": {"electrons_per_atom": 1.7, "centre_eV": null, "lower_mark_eV": null, "upper_mark_eV": -1.8}, "Te 5s": {"electrons_per_atom": 1.8, "centre_eV": -11.19, "lower_mark_eV": -12.6, "upper_mark_eV": -7.1}, "Te 5p": {"electrons_per_atom": 4.3, "centre_eV": -2.74, "lower_mark_eV": -5.5, "upper_mark_eV": -1.0}}, "shares_within_0.3_eV_of_the_valence_band_top_percent": {"Te 5p": 78, "Bi 6p": 9, "In 5p": 5, "Te 5s": 3, "In 5s": 2, "the rest": 2}, "shares_within_0.3_eV_of_the_conduction_band_bottom_percent": {"Te 5p": 47, "In 5s": 29, "Bi 6p": 10, "In 5p": 6, "Te 5s": 3, "the rest": 4}, "shares_of_the_highest_filled_state_percent": {"Te 5p": 82, "Bi 6p": 8, "In 5p": 5, "Te 5s": 2, "In 5s": 1, "the rest": 3}, "shares_of_the_lowest_empty_state_percent": {"Te 5p": 40, "In 5s": 32, "Bi 6p": 11, "Te 5s": 8, "In 5p": 5, "Bi 6s": 1, "the rest": 3}}, "ground_state": {"method": "r²SCAN+rVV10", "program": "our DFT code", "energy_above_hull_meV_per_atom": 69, "magnetic_order": "none"}, "notes_on_the_results": {"notes": ["Part of Bi 6p lies far down, among the s bands, which pull its lower mark down to −8.7 eV, and can pull its centre too, which comes out at −3.61 eV, so neither is given as a value.", "Part of In 5p lies far down, among the s bands, which pull its lower mark down to −11.8 eV, and can pull its centre too, which comes out at −5.13 eV, so neither is given as a value."]}, "run_times": {"this_property": ["Our DFT code, r²SCAN+rVV10 single point with density of states (20 atoms, 63 k-points, 325-point k-mesh for the density of states): 74 s on 16 vCPUs (AMD EPYC)."]}}